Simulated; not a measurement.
{"conductor": "CoSi2 (fluorite)", "space_group": "Fm-3m (225)", "shape": "a free-standing (110) film", "atoms_in_the_bare_cut's_repeat": "Co4Si8", "cover_on_the_upper_face": "Cl", "nominal_thickness_nm_at_r²SCAN's_lattice": 0.75, "series": ["The (110) films of CoSi2 (fluorite), with Cl on the upper face", "Covers on the 0.75 nm (110) film of CoSi2 (fluorite)"], "about": "The ballistic conductance counts the channels that are open along the current, with the atoms at rest. It's the most that this perfect periodic structure could pass, with ideal contacts, and isn't a resistivity: a real line conducts far less once it's longer than a mean free path, and roughness can scatter its surface's states most.", "method": "Plane-wave PAW DFT in VASP, in r²SCAN, PBEsol and RPBE, at 450 eV, with the datasets Si, Cl and Co, about 13 Å of vacuum and no dipole correction. The structure is r²SCAN's, and in PBEsol and RPBE it's scaled evenly to that method's own bulk volume, without being relaxed again. The self-consistent run, which gives the work function, has a Gaussian smearing of 0.06 eV, and k-points that span 60 Å or more. In its fixed potential we took the bands and their slopes at 216 k-points in r²SCAN. Our own script then continued each level linearly across its cell of that mesh, found the chemical potential at 300 K, and averaged the number of open channels over the electrons' energies. The bulk's values are calculated likewise, along the same direction. The nominal thickness is that of a layer that holds the conductor's atoms at the bulk's mean volume for an atom. The adsorption energy is over the bare film and half of a molecule of Cl2, at 0 K and with no zero-point energy, so a negative one binds. 1 fΩ m² is 10⁻¹⁵ Ω m², and one quantum is 77.5 µS.", "structure_found_by": "It's a flat cut through the crystal. It keeps r²SCAN's bulk lattice along its plane, in the shortest repeat. PBEsol relaxed all its atoms, both as cut and from a shaken start with no symmetry. The shaken one ended no lower, to within 5 meV, so r²SCAN then relaxed the other. Longer repeats and other packings weren't searched, so it needn't be the lowest form, and a real film might reconstruct or break up. One Cl atom in each repeat was then set on the upper face at 6 places in turn, and the whole film was shaken and relaxed in PBEsol. Those ended up to 0.64 eV apart, and r²SCAN relaxed the lowest, in any symmetry that it nearly had and that cost it no energy. It did the same for the next that was over 0.02 eV higher, and this is the lower of the two. Other coverages, other orders and starts beneath the face weren't tried. The cover has one atom in each repeat of the bare film, or 5.0 per nm². It's perfectly ordered, so it changes the bands but scatters nothing. Its atoms lie 3.8 Å apart, in rows that are 5.3 Å apart and run at 0° to [1-10] and 90° to [001]. r²SCAN's relaxation has 0.1 eV of smearing, and k-points that span 40 Å or more. With those it also tried a start with parallel moments and one with mixed signs. No moment of 0.1 μB stayed that lowers the cell by 3 meV, so the final runs start with no spin.", "tests": "Our sums gave free electrons' exact conductance within 1% in one, two and three dimensions, but they can miscount at a node or a small gap, usually upwards, unless the mesh there is very fine. Several metals' bulk conductances are within about 1% of those that a second code, our DFT code, gave by another method, and CoSi's and CuAl2's within 3%. A finer mesh moved most tested bulks' by at most about 1%. In seven films, of Cu, Ru, Mo, NiAl, MoP, CoSi and NbAs, a cutoff of 600 eV, 5 Å more vacuum, denser k-points or a finer mesh for the bands moved r²SCAN's conductance by at most 1.1%, its excess energy by 0.4% and its work function by 0.03 eV (0.7%). ", "lab_check": "The conductance hasn't been checked against measurements. The work functions missed our check, on 24 clean faces of ten elements, in films of 1.5 nm or more, against Derry, Kern and Worth's recommended values (as arXiv:1902.07811 quotes them). On average r²SCAN's were 0.28 eV (5.9%) off, PBEsol's 0.20 eV (4.2%) and RPBE's 0.41 eV (8.7%), mostly too low, where our mark was 5%. Their changes between faces were 38 to 43% off, against a mark of 35%, though about 89% had the right sign.", "results": {"r²SCAN": {"ballistic_conductance_along": {"[1-10]": {"in_quanta_of_2e2_over_h_per_nm_of_width": 5.04, "per_area_of_the_cross_section_per_fOhm_m2": 0.519, "the_bulk's_per_fOhm_m2": 0.799, "over_the_bulk's": 0.65, "over_the_bare_film's": 0.694, "quanta_with_the_chemical_potential_shifted_by_eV": {"-0.2": 5.1, "-0.1": 5.2, "+0.1": 5.22, "+0.2": 4.88}, "conductivity_over_the_bulk's_if_all_states_had_one_lifetime": 0.375}, "[001]": {"in_quanta_of_2e2_over_h_per_nm_of_width": 3.65, "per_area_of_the_cross_section_per_fOhm_m2": 0.377, "the_bulk's_per_fOhm_m2": 0.793, "over_the_bulk's": 0.475, "over_the_bare_film's": 0.571, "quanta_with_the_chemical_potential_shifted_by_eV": {"-0.2": 4.23, "-0.1": 4.28, "+0.1": 3.36, "+0.2": 3.28}, "conductivity_over_the_bulk's_if_all_states_had_one_lifetime": 0.143}}, "density_of_states_at_the_chemical_potential_per_eV_and_atom_of_the_conductor": 0.495, "the_bulk's_density_of_states": 0.32, "mean_of_the_two_faces'_work_functions_eV": 5.02, "adsorption_energy_eV_per_atom": -1.98}, "PBEsol": {"lengths_scaled_by": 0.9999, "ballistic_conductance_along": {"[1-10]": {"in_quanta_of_2e2_over_h_per_nm_of_width": 5.02, "per_area_of_the_cross_section_per_fOhm_m2": 0.518, "the_bulk's_per_fOhm_m2": 0.804, "over_the_bulk's": 0.644, "over_the_bare_film's": 0.687, "quanta_with_the_chemical_potential_shifted_by_eV": {"-0.2": 4.93, "-0.1": 5.29, "+0.1": 4.94, "+0.2": 4.81}, "conductivity_over_the_bulk's_if_all_states_had_one_lifetime": 0.357}, "[001]": {"in_quanta_of_2e2_over_h_per_nm_of_width": 3.66, "per_area_of_the_cross_section_per_fOhm_m2": 0.377, "the_bulk's_per_fOhm_m2": 0.806, "over_the_bulk's": 0.468, "over_the_bare_film's": 0.561, "quanta_with_the_chemical_potential_shifted_by_eV": {"-0.2": 4.08, "-0.1": 4.0, "+0.1": 3.25, "+0.2": 3.31}, "conductivity_over_the_bulk's_if_all_states_had_one_lifetime": 0.134}}, "density_of_states_at_the_chemical_potential_per_eV_and_atom_of_the_conductor": 0.583, "the_bulk's_density_of_states": 0.337, "mean_of_the_two_faces'_work_functions_eV": 4.98, "adsorption_energy_eV_per_atom": -1.9}, "RPBE": {"lengths_scaled_by": 1.0134, "ballistic_conductance_along": {"[1-10]": {"in_quanta_of_2e2_over_h_per_nm_of_width": 4.78, "per_area_of_the_cross_section_per_fOhm_m2": 0.487, "the_bulk's_per_fOhm_m2": 0.783, "over_the_bulk's": 0.622, "over_the_bare_film's": 0.667, "quanta_with_the_chemical_potential_shifted_by_eV": {"-0.2": 4.82, "-0.1": 5.16, "+0.1": 4.83, "+0.2": 4.76}, "conductivity_over_the_bulk's_if_all_states_had_one_lifetime": 0.342}, "[001]": {"in_quanta_of_2e2_over_h_per_nm_of_width": 3.58, "per_area_of_the_cross_section_per_fOhm_m2": 0.364, "the_bulk's_per_fOhm_m2": 0.787, "over_the_bulk's": 0.463, "over_the_bare_film's": 0.561, "quanta_with_the_chemical_potential_shifted_by_eV": {"-0.2": 4.03, "-0.1": 3.96, "+0.1": 3.19, "+0.2": 3.34}, "conductivity_over_the_bulk's_if_all_states_had_one_lifetime": 0.133}}, "density_of_states_at_the_chemical_potential_per_eV_and_atom_of_the_conductor": 0.624, "the_bulk's_density_of_states": 0.354, "mean_of_the_two_faces'_work_functions_eV": 4.86, "adsorption_energy_eV_per_atom": -1.53}}, "agreement_on_the_conductance_per_area": {"[1-10]": {"range_across_methods_as_percent_of_their_mean": 6, "it_is": "below the bulk's in every method"}, "[001]": {"range_across_methods_as_percent_of_their_mean": 3, "it_is": "below the bulk's in every method"}}, "inside_the_film": {"about": "In r²SCAN. The shares of the conductance along [1-10] weigh each state by its projections on the atoms' spheres, which favour d orbitals.", "layers": 4, "spacings_of_the_top_layers_in_the_bulk_and_here_A": [[1.878, 1.799], [1.878, 1.903], [1.878, 1.841]], "the_cover": {"atoms_per_nm2": 5.0, "height_over_the_conductor's_highest_atom_A": 1.75, "bonds_within_1.25_times_its_shortest_A": {"Si": [2.19], "Co": [2.37]}, "percent_of_the_conductance": 1.8}, "percent_of_the_conductance_by_layer_from_the_top": [["CoSi2", 24.1], ["CoSi2", 19.3], ["CoSi2", 19.0], ["CoSi2", 35.9]]}, "structure_in_r²SCAN": {"repeat_A": [[3.757, 0.0, 0.0], [0.0, 5.3132, 0.0]], "currents'_directions": {"[1-10]": [1.0, 0.0, 0.0], "[001]": [0.0, 1.0, 0.0]}, "atoms_A": [["Si", 0.036, 3.927, 7.382], ["Si", 0.043, 1.249, 7.381], ["Co", 1.917, 2.591, 7.297], ["Si", 1.919, 1.267, 9.168], ["Si", 1.921, 3.887, 9.19], ["Co", 0.039, -0.069, 9.226], ["Si", 0.038, 3.9, 11.049], ["Si", 0.066, 1.188, 11.126], ["Co", 1.931, 2.551, 11.117], ["Si", 1.937, 1.145, 12.865], ["Si", 1.968, 3.946, 12.841], ["Co", 0.114, -0.147, 12.984], ["Cl", -0.703, 3.791, 14.733]]}, "run_times": ["r²SCAN relaxation of a bulk crystal, in VASP, 2 runs (3 atoms): 20 to 49 s each on 16 vCPUs (AMD EPYC).", "r²SCAN bands of a bulk crystal, in VASP (3 atoms): 301 s on 32 vCPUs (AMD EPYC).", "PBEsol relaxation of a bulk crystal, in VASP, 2 runs (3 atoms): 12 to 26 s each on 16 vCPUs (AMD EPYC).", "PBEsol bands of a bulk crystal, in VASP (3 atoms): 138 s on 32 vCPUs (AMD EPYC).", "RPBE relaxation of a bulk crystal, in VASP, 2 runs (3 atoms): 9 to 20 s each on 16 vCPUs (AMD EPYC).", "RPBE bands of a bulk crystal, in VASP (3 atoms): 169 s on 32 vCPUs (AMD EPYC).", "PBEsol relaxation of a film, in VASP, 10 runs (12 to 13 atoms): 34 to 1,410 s each on 16 vCPUs (AMD EPYC, Intel Xeon).", "r²SCAN relaxation of a film, in VASP, 3 runs (12 to 13 atoms): 397 to 2,886 s each on 16 vCPUs (AMD EPYC).", "r²SCAN single point of a film, in VASP, 7 runs (12 to 13 atoms): 448 to 1,465 s each on 16 vCPUs (AMD EPYC, Intel Xeon).", "r²SCAN bands of a film, in VASP, 2 runs (12 to 13 atoms): 1,022 to 3,716 s each on 16 vCPUs (AMD EPYC).", "r²SCAN single point of a bulk crystal, in VASP (3 atoms): 218 s on 16 vCPUs (AMD EPYC).", "PBEsol bands of a film, in VASP, 2 runs (12 to 13 atoms): 405 to 746 s each on 16 vCPUs (AMD EPYC).", "PBEsol single point of a bulk crystal, in VASP (3 atoms): 67 s on 16 vCPUs (AMD EPYC).", "RPBE bands of a film, in VASP, 2 runs (12 to 13 atoms): 337 to 1,491 s each on 16 vCPUs (AMD EPYC, Intel Xeon).", "RPBE single point of a bulk crystal, in VASP (3 atoms): 69 s on 16 vCPUs (AMD EPYC).", "r²SCAN relaxation of a molecule, in VASP, 2 runs (2 atoms): 20 to 36 s each on 16 vCPUs (Intel Xeon).", "r²SCAN single point of a molecule, in VASP (2 atoms): 18 s on 16 vCPUs (AMD EPYC).", "PBEsol single point of a film, in VASP (12 atoms): 148 s on 16 vCPUs (AMD EPYC).", "PBEsol relaxation of a molecule, in VASP, 2 runs (2 atoms): 10 to 11 s each on 16 vCPUs (Intel Xeon).", "PBEsol single point of a molecule, in VASP (2 atoms): 6 s on 16 vCPUs (Intel Xeon).", "RPBE single point of a film, in VASP (12 atoms): 154 s on 16 vCPUs (AMD EPYC).", "RPBE relaxation of a molecule, in VASP, 2 runs (2 atoms): 8 to 14 s each on 16 vCPUs (AMD EPYC).", "RPBE single point of a molecule, in VASP (2 atoms): 9 s on 16 vCPUs (AMD EPYC)."]}